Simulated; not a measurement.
{"formula": "Ti5CoRh4", "space_group": "P4/mmm", "property": "relaxed structure and formation energy", "method": {"name": "r²SCAN", "program": "dft", "known_error": "On magnetic metals in our tests, it missed measured formation enthalpies by 0.08 eV per atom and volumes by 2% on average. Its competing phases and elements may have used any of our builds. Put on one zero, their energies agreed within 0.13 meV per atom in nine of ten, but about one magnetic run in fifty ended in another state."}, "notes": ["A learned potential took the relaxation's first steps, and DFT finished it. No distortion of lower symmetry was looked for, except any that an order of spins or orbitals brings, so the crystal may be unstable against one.", "The hull is built from a list of measured and predicted phases of these elements, in the same method. Most of those were relaxed by a learned potential and then loosely by DFT, which in a few left the potential's cell as it was.", "In our tests the cohesive energies of 22 transition metals missed by 0.4 eV per atom on average, and a compound carries its elements' errors in proportion.", "The states at the Fermi level are averaged over about 0.1 eV.", "A label such as Ti1 counts that element's sites, in the structure's order.", "The formation energy is relative to ω-Ti (lower in r²SCAN than its usual form), ferromagnetic fcc Co (lower in r²SCAN than its usual form) and fcc Rh.", "Our list of phases has no other structure of this formula, so none was compared.", "r²SCAN puts the magnetic metals Cr, Fe and Co too low in energy beside many of their compounds, so one that has been made can seem unstable, most of all where that element is among its competing phases. In our tests, the formation energies of CoSb, Co₂P, Zr₂Co, HfCo₂, FeGe, FeSi and Cr₃Si lay about 0.1 to 0.2 eV per atom above measured ones, but those of Pt's alloys with Cr or Fe (CrPt₃, FePt, FePt₃ and Fe₃Pt) lay about as far below.", "r²SCAN can give a metal moments that are too large, or that the real one lacks, and can choose the wrong order."], "caution": "Some of these results are doubtful; see the notes after them.", "values": {"formation_energy_eV_per_atom": -0.717, "energy_above_hull_meV_per_atom": 16, "cohesive_energy_eV_per_atom": 5.71, "band_gap_eV": 0.0, "states_at_fermi_level_per_eV_per_atom": 0.76, "unenhanced_sommerfeld_coefficient_mJ_per_K2_per_mol_of_atoms": 1.78, "density_g_per_cm3": 8.14, "volume_Å3_per_atom": 14.49, "magnetic_order": "ferromagnetic", "kind_of_order_is_decided_in_this_method": false, "net_moment_μB_per_formula_unit": 1.96, "dimensions_of_bonding": 3, "is_polar": false, "nearest_neighbours_Å": {"Ti–Co": 2.58, "Ti–Rh": 2.62}, "neighbours": {"Ti1": "8 Rh at 2.77 Å and 6 Ti (4 at 2.98 and 2 at 3.37 Å)", "Ti2": "8 Rh (4 at 2.62 and 4 at 2.68 Å) and 6 Ti (4 at 2.98, 1 at 3.31 and 1 at 3.37 Å)", "Ti3": "4 Co at 2.58 Å, 4 Rh at 2.67 Å and 6 Ti (4 at 2.98, 1 at 2.99 and 1 at 3.31 Å)", "Co": "8 Ti at 2.58 Å and 4 Co at 2.98 Å", "Rh1": "8 Ti (4 at 2.62 and 4 at 2.77 Å) and 4 Rh at 2.98 Å", "Rh2": "8 Ti (4 at 2.67 and 4 at 2.68 Å) and 4 Rh at 2.98 Å"}, "shortest_distances_of_other_pairs_Å": {"Co–Rh": 3.14}, "lowest_mixture_of_other_formulas": [{"formula": "TiRh", "space_group": "Cmcm", "share_of_atoms": 0.8, "formation_energy_eV_per_atom": -0.814, "structure_is_by_analogy": true}, {"formula": "TiCo", "space_group": "Pm-3m", "share_of_atoms": 0.2, "formation_energy_eV_per_atom": -0.408, "structure_is_from": "the Materials Project"}], "energy_above_that_mixture_meV_per_atom": 16}, "structure": {"cell": {"a": 2.977, "c": 16.351}, "sites": [["Ti", "1a", 0, 0, 0], ["Ti", "2g", 0, 0, 0.2063], ["Ti", "2g", 0, 0, 0.4086], ["Co", "1d", 0.5, 0.5, 0.5], ["Rh", "2h", 0.5, 0.5, 0.1104], ["Rh", "2h", 0.5, 0.5, 0.308]], "relaxed_in": "r²SCAN", "before_relaxation": {"source": "a calculated one from the Alexandria database", "space_group": "P4/mmm", "cell": {"a": 2.931, "c": 17.027}, "sites": [["Ti", "1a", 0, 0, 0], ["Ti", "2g", 0, 0, 0.2052], ["Ti", "2g", 0, 0, 0.4093], ["Co", "1d", 0.5, 0.5, 0.5], ["Rh", "2h", 0.5, 0.5, 0.1014], ["Rh", "2h", 0.5, 0.5, 0.3087]]}}, "notes_on_the_results": {"notes": ["The magnetic order is undecided, since the lowest states are too close to rank with confidence."]}, "run_times": {"relaxation_and_ground_state": ["The learned potential PET-OMat, first guess at the structure, which DFT may not use (10 atoms): 14 s on 4 vCPUs (AMD EPYC).", "r²SCAN single point, 8 runs (10 atoms): from 9 s (64 k-points, spin-polarised) to 35 s (576 k-points, spin-polarised) on 4 vCPUs, summing to 2.7 min.", "r²SCAN single point, 9 runs (spin-polarised): from 15 s (20 atoms, 144 k-points, light settings) to 1.7 min (40 atoms, 72 k-points, light settings) on 16 vCPUs, summing to 7.7 min.", "r²SCAN relaxation, 6 runs (spin-polarised): from 14 s (10 atoms, 576 k-points, 4 steps) to 68 s (20 atoms, 288 k-points, 4 steps) on 16 vCPUs, summing to 3.6 min.", "r²SCAN single point with band energies (10 atoms, 576 k-points, bands at 169 k-points, spin-polarised): 14 s on 16 vCPUs (AMD EPYC).", "Together these used 3.3 vCPU-hours."]}}